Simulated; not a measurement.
{"formula": "K3SmAs2S8", "space_group": "C2/c", "property": "relaxed structure and ground state", "method": {"name": "SCAN", "program": "VASP 6.6.1", "in_general": "The crystal is relaxed with density functional theory in VASP, a plane-wave PAW code, using SCAN, a meta-GGA functional, with spin. DFT starts from a learned potential's guess (PET-MAD or PET-OMat) where that lies near the starting structure, and from the starting structure too where the guess goes far. A few collinear magnetic orders are tried wherever a moment survives, and the relaxation keeps the starting symmetry unless such an order lowers it. All this is at 0 K, for perfectly ordered crystals, without zero-point energy, spin–orbit coupling, a Hubbard U or long-range dispersion forces. VASP gives the energies, forces and stresses, and our own optimiser moves the atoms and the cell, with the stress corrected for the finite cutoff.", "caveats": ["Sm's empty 4f level may really lie below the conduction band, and narrow the gap.", "Holding 4f in the core can leave false steps in formation energy against La and Lu, which keep it in the valence. We haven't measured them in SCAN. A frozen 4f shell overstates the lanthanides' contraction. In our r²SCAN tests against measured cells, insulators' volumes were typically 2% too large with Pr or Nd and 1 to 2% too small with Dy to Tm, against 0.5% too large with Y, La or Lu.", "Our PAW files hold the 4f electrons of Sm in the core, as those of a trivalent ion, so its 4f moments and levels are left out unless a method treats that shell by name."]}, "notes": ["Sm is calculated as trivalent, with its 4f electrons held in the core, so their moment and levels are left out.", "Holding 4f in the core can leave false steps in formation energy against La and Lu, which keep it in the valence. We haven't measured them in SCAN. A frozen 4f shell overstates the lanthanides' contraction. In our r²SCAN tests against measured cells, insulators' volumes were typically 2% too large with Pr or Nd and 1 to 2% too small with Dy to Tm, against 0.5% too large with Y, La or Lu. Sm's empty 4f level may really lie below the conduction band, and narrow the gap."], "structure": {"cell": {"a": 10.418, "b": 18.895, "c": 8.852, "beta": 116.83}, "sites": [["K", "4a", 0, 0, 0], ["K", "4e", 0, 0.24, 0.25], ["K", "4e", 0, 0.4956, 0.25], ["Sm", "4e", 0, 0.7433, 0.25], ["As", "8f", 0.2189, 0.377, 0.1029], ["S", "8f", 0.0116, 0.3568, 0.5195], ["S", "8f", 0.183, 0.1763, 0.6529], ["S", "8f", 0.2005, 0.1723, 0.0603], ["S", "8f", 0.2458, 0.0117, 0.8726]], "relaxed_in": "SCAN", "starting_structure": "a measured one from the Crystallography Open Database", "before_relaxation": {"space_group": "C2/c", "cell": {"a": 10.374, "b": 18.823, "c": 8.848, "beta": 117.01}, "sites": [["K", "4a", 0, 0, 0], ["K", "4e", 0, 0.2362, 0.25], ["K", "4e", 0, 0.495, 0.25], ["Sm", "4e", 0, 0.743, 0.25], ["As", "8f", 0.218, 0.3769, 0.104], ["S", "8f", 0.0129, 0.3562, 0.5177], ["S", "8f", 0.1835, 0.1768, 0.6524], ["S", "8f", 0.2008, 0.1718, 0.0593], ["S", "8f", 0.2461, 0.0115, 0.8716]]}}, "values": {"volume_Å3_per_atom": 27.77, "density_g_per_cm3": 2.88, "formation_energy_eV_per_atom": -1.089, "band_gap_eV": 2.04, "least_direct_gap_eV": 2.17, "magnetic_order_without_4f_moments": "none"}, "measured": ["Measured at 220 K: a = 10.374 Å, b = 18.823 Å, c = 8.848 Å and β = 117.01° (Wu et al., Inorganic Chemistry, 2006; COD 4332844). The relaxed volume is 1.0% larger. In the measured cell, the relaxed fractional coordinates put every atom within 0.08 Å of its measured place."], "notes_on_the_results": {"notes": ["Relaxed K₃SmAs₂S₈: space group C2/c, 28 atoms in the primitive cell, 27.77 Å³ per atom, 2.88 g/cm³", "Neighbours: K1 has 8 S (2 at 3.14, 2 at 3.24 and 4 at 3.77 Å). K2 and K3 have 8 S at 3.21 to 3.51 Å. Sm has 8 S at 2.83 to 3.10 Å. As has 4 S (1 at 2.13 and 3 at 2.18 Å) [AsS₄ tetrahedron, angles 105 to 113°]. S1 and S2 have 1 As at 2.18 Å, 1 Sm at 2.83 to 2.86 Å and 3 K at 3.21 to 3.77 Å. S3 has 1 As at 2.18 Å, 2 Sm at 3.04 and 3.10 Å and 2 K at 3.46 and 3.77 Å. S4 has 1 As at 2.13 Å and 4 K at 3.14 to 3.29 Å. The shortest K–As distance is 3.79 Å.", "DFT ends in this structure both from the starting structure and from a learned potential's guess.", "Formation energy: −1.089 eV per atom, from bcc K (space group Im-3m), rhombohedral Sm (space group R-3m), grey As (space group R-3m) and orthorhombic S₈ (space group Fddd).", "Magnetism: no moments survive from a start with parallel spins. Sm's 4f moment is left out, since its 4f electrons are held in the core.", "Band gap (SCAN): 2.04 eV, indirect, from the zone-boundary point k = (0, 1, 0) to Γ. The least direct gap is 2.17 eV, at the zone-boundary point k = (0, 1, 0). Here k is in the reciprocal axes of the conventional cell."]}, "run_times": {"this_calculation": ["The learned potential PET-OMat, first guess at the structure, which DFT may not use (28 atoms): 13 s on 4 vCPUs (AMD EPYC).", "VASP, SCAN single point, 2 runs (28 atoms): 5.1 min (6 k-points, spin-polarised, light settings) and 8.5 min (36 k-points) on 16 vCPUs (AMD EPYC).", "VASP, SCAN single point (28 atoms, 6 k-points, spin-polarised, light settings): 7.7 min on 4 vCPUs (AMD EPYC).", "The learned potential PET-OMat, finite-difference Hessian to precondition DFT's relaxation, 2 runs (28 atoms): 15 to 18 s each on 4 vCPUs (AMD EPYC).", "VASP, SCAN relaxation, 2 runs (28 atoms): 7.4 min (4 k-points, 3 steps) and 11 min (6 k-points, 4 steps) on 16 vCPUs (AMD EPYC).", "VASP, SCAN single point with band energies (28 atoms, 16 k-points, bands at 55 k-points): 31 min on 16 vCPUs (AMD EPYC).", "Together these used 17 vCPU-hours."]}}